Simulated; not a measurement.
{"fragment": "SiH2Cl2", "formula": "SiH2Cl2", "covered_by": "Cl*, 14 in the cell, or 9.2 a nm²", "face": "TaSi₂(10-12)", "about": "Part of a network of reactions for the thermal atomic layer deposition of TaSi2 on itself. The slab was cut from the crystal at rev-vdW-DF2's lattice (a = 4.800, c = 6.586 Å), and is 7.6 Å thick, with its lowest 52% of atoms held and Si outermost. In rev-vdW-DF2 it had the lowest surface energy of 24 endings of 6 low-index faces that aren't polar, each in its smallest cell, at chemical potentials midway between those of the film's equilibria with its two neighbouring solids. In rev-vdW-DF2's tests of this slab with Cl, CO and an adatom, a finer k-mesh than the energies' moved an energy of adsorption by up to 0.009 eV (0.6%), a wider cell (where the site was the same) by 0.01 eV (0.7%), and more held layers by 0.06 eV (3.8%), where the percentages are of those energies' mean size.", "method": "Plane-wave PAW DFT in our DFT code. rev-vdW-DF2 made the structures and vibrations, from starts that learned potentials proposed, and r²SCAN+rVV10, optB88-vdW and RPBE are single points on those structures. optB88-vdW is close kin to rev-vdW-DF2, so their agreement shows little. RPBE has no dispersion, so it binds large fragments too weakly, to the slab and to each other. A star marks what is adsorbed. Energies are electronic, with no zero-point energy unless they say so. PET-MAD ran with D3 dispersion. The slab is Ta27Si60, with its lowest 45 atoms held, in a cell of 1.53 nm² by 27.5 Å, with a dipole correction. Its k-mesh is 2×2 shifted for structures and 3×3 shifted for energies, which are extrapolated from a Gaussian smearing of 0.2 eV. Each energy had a search for lower electronic states. rev-vdW-DF2's also tested for a magnet, and the other methods have spin only where it found one. In a bond or a structure the slab's atoms are marked (s) and the layer's (l), and z is from the slab's highest atom under the layer alone. Atoms count as bonded within 1.22 times the sum of their covalent radii plus 0.1 Å, and hollows of different stacking aren't told apart. Wavenumbers are with the slab held still, so by the reduced mass the stretch of a bond to one of its atoms is too low, by up to about half where that atom is much the lighter. The layer is held still too, so the stretch of a heavy atom's bond to one of its light atoms can be several times too low. The layer's copies are spectators, and whatever the equation names is added to them. Every structure has that same count, which stay whole on the slab but are arranged anew, and its energy is taken against the layer alone, as its own search arranged it, which needn't be the lowest way. What is added can squeeze the spectators into the rest of a small cell, which can cost more than on a wide face at this coverage. Only a metal atom that is added, bare or in a complex, may bond to spectators, and not if one of its ligands is their like. Any other bond to one counts as another species, and so as another step. Whether such a layer would form, or last at a process's temperature, isn't tested here.", "the_layer_alone_in_rev-vdW-DF2": {"copies_by_their_bonds": {"Cl to 1 Si and 1 Ta": 8, "Cl to 1 Si": 6}, "it_rebuilds_the_face": "It moves atoms of the slab by up to about 1.4 Å."}, "known_errors": ["Against 9 binding energies of H, O and small molecules on Ru, Rh and Ir, derived from measurements, the mean absolute error was 0.33 eV (29% of the mean size) in rev-vdW-DF2, 0.49 (43%) in r²SCAN+rVV10, 0.33 (29%) in optB88-vdW and 0.29 (25%) in RPBE. In rev-vdW-DF2, all of them were too strong. RPBE's error is mostly that of NH₃ and two alkanes, which it binds too weakly or not at all. In rev-vdW-DF2, 7 differences between them of over 0.2 eV (0.61 on average) were 25% off, and 100% had the right sign. So rev-vdW-DF2 missed our pass mark (0.2 eV and 25%, with differences under 50% off and 85% right in sign). Trends between faces are barely tested. No measured case had a halogen, a precursor or a large ligand, or was on Mo or a compound.", "That check is of clean faces. Among spectators only two values were checked, water's binding among O on Ru and CO's barrier to burning among O on Rh (with 0.44 of a layer, against the measured 0.5), and the mean absolute error was 0.18 eV (20% of the mean size) in rev-vdW-DF2, 0.33 (37%) in r²SCAN+rVV10, 0.18 (21%) in optB88-vdW and 0.27 (30%) in RPBE. These are too few for a pass.", "A lower arrangement may exist. A fragment that is no step's reactant has seldom had such a start.", "Of 161 random states and tops on covered faces, a search twice as long from another seed found one lower by over 0.1 eV for 29 (18%), by 1.12 eV at most, and only a higher one for 25. It found one for 1 of the 2 that had none.", "In 14 random cases with no spin in the narrower cells, VASP's r²SCAN+rVV10 gave the saddles' heights over their two ends within 0.008 eV of this program's on average (1.0% of their mean size), and 0.04 eV at worst."], "search": "The learned potential PET-MAD relaxed 112 starts, and then 96 changes to the lowest. The starts brought the free molecule down onto the layer or into a hole in it, or took its poses from the clean face, so a lower form may lie behind a barrier. Some were set aside, as it broke up (14 starts); it bonded to a spectator (5 starts); one of the slab's atoms left its site (2 starts); a spectator rose out of contact with the slab (1 start). Another learned potential relaxed the lowest again. DFT relaxed 5 of the proposed structures.", "reaction": "SiH2Cl2(g) → SiH2Cl2*", "its_energy_eV": {"covered": {"rev-vdW-DF2": -0.31, "r²SCAN+rVV10": -0.32, "optB88-vdW": -0.43, "RPBE": 0.18, "range": "0.61 eV, 197% of their mean size (0.12 eV without RPBE)", "signs": "differ, but only by RPBE's"}, "clean": {"rev-vdW-DF2": -0.88, "r²SCAN+rVV10": -0.91, "optB88-vdW": -0.73, "RPBE": 0.03}}, "rise_from_the_clean_face_eV": {"rev-vdW-DF2": 0.57, "r²SCAN+rVV10": 0.59, "optB88-vdW": 0.31, "RPBE": 0.15, "range": "0.44 eV, 109% of their mean size (0.28 eV without RPBE)", "signs": "agree"}, "in_rev-vdW-DF2": {"bonded": "it lies clear of the slab", "bonded_on_the_clean_face": "Si to 1 Si and 2 Ta; H to 1 Ta (×2)", "bonds_to_the_slab_Å": "none, and the nearest contact is 3.94 Å", "own_bonds_Å": {"Cl1–Si2": 2.06, "Si2–H3": 1.48, "Si2–H4": 1.48, "Si2–Cl5": 2.06}, "bader_charge_e": 0.0, "bader_charges_e": {"Cl1": -0.74, "Si2": 2.75, "H3": -0.63, "H4": -0.63, "Cl5": -0.74}, "work_function_eV": {"the_layer_alone": 5.46, "with_it": 5.47}, "wavenumbers_cm-1": "14 23 33 42 47 66 177 497 553 571 691 841 921 2203 2227", "to_the_nearest_spectators_Å": ["H3–Cl(l) 3.46", "Cl1–Cl(l) 3.65", "Cl5–Cl(l) 3.77"], "structure_Å": "Cl1 0.00 0.00 4.19; Si2 1.84 -0.93 4.17; H3 1.97 -1.68 2.90; H4 1.94 -1.79 5.37; Cl5 3.33 0.48 4.25; Cl(l) 1.38 -4.83 1.61; Cl(l) 0.96 0.95 0.80; Cl(l) 3.84 -0.15 0.57"}, "notes": ["SiH2Cl2* is bound differently on the clean face (Si to 1 Si and 2 Ta; H to 1 Ta (×2)), so the two faces' values are of unlike states."], "doubts": ["Some of these results are doubtful; see the notes after them."], "notes_on_the_results": {"doubts": ["SiH2Cl2*, with the layer, moves an atom of the slab by about 2.0 Å, so it doesn't simply lie on the face as that was cut.", "On PET-MAD 21 of 112 starts of SiH2Cl2* broke up, so it may split where it reaches the slab, as most of those starts put it in a ready hole in the layer. Its state is only the lowest that stayed whole.", "In rev-vdW-DF2 2 of 4 starts of SiH2Cl2* on the clean face didn't stay as they were. The lowest of those became SiHCl2* + H*, 0.06 eV above the given state, which may be short-lived.", "The layer itself may not last. In rev-vdW-DF2 a structure of it in which one of the slab's atoms left its site lay 0.32 eV lower, and was set aside."]}, "run_times": ["a search for a fragment's layers with the learned potential PET-MAD (108 atoms): 3,490 s on 16 vCPUs (AMD EPYC).", "anneals by molecular dynamics, and relaxations with a learned potential, and not DFT (101 atoms): 125 s on one shared H100.", "relaxations with a learned potential, and not DFT, 2 runs (101 to 106 atoms): 1 to 2 s each on one shared H100.", "rev-vdW-DF2 relaxation of a slab in our DFT code, 10 runs (101 to 106 atoms): 120 to 635 s each on 16 vCPUs (AMD EPYC, Intel Xeon).", "rev-vdW-DF2 single point on a slab in our DFT code, with a search for lower electronic states, 8 runs (101 to 106 atoms): 53 to 532 s each on 16 vCPUs (AMD EPYC, Intel Xeon).", "a search for a fragment's poses with the learned potential PET-MAD (92 atoms): 640 s on 16 vCPUs (AMD EPYC).", "a search for a fragment's poses among spectators with the learned potential PET-MAD (106 atoms): 1,491 s on 16 vCPUs (Intel Xeon).", "r²SCAN+rVV10 single point on a slab in our DFT code, with a search for lower electronic states, 5 runs (101 to 106 atoms): 210 to 705 s each on 16 vCPUs (AMD EPYC, Intel Xeon).", "optB88-vdW single point on a slab in our DFT code, with a search for lower electronic states, 5 runs (101 to 106 atoms): 75 to 117 s each on 16 vCPUs (AMD EPYC, Intel Xeon).", "RPBE single point on a slab in our DFT code, with a search for lower electronic states, 5 runs (101 to 106 atoms): 56 to 150 s each on 16 vCPUs (AMD EPYC, Intel Xeon).", "rev-vdW-DF2 force constants of an adsorbate by finite differences in our DFT code (106 atoms): 2,589 s on 16 vCPUs (Intel Xeon).", "rev-vdW-DF2 relaxation with a molecule's height held in our DFT code, with the learned potential PET-MAD choosing the steps (106 atoms): 108 s on 16 vCPUs (AMD EPYC)."]}